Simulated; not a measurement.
{"formula": "BaNb2O6", "space_group": "Pbam", "property": "point defect", "of": {"defect": "Mo on Nb's site"}, "method": {"name": "r²SCAN supercell at one k-point, searched from several starting structures in PBEsol, relaxed in VASP, given its energies by single points in our DFT code, corrected for its size, and set against HSE06's band edges", "program": "VASP 6.6.1 for the supercells' structures, with our DFT code for their energies, our DFT code for the band edges and the permittivity, and pydefect 0.10.1 for the correction", "known_error": "Twenty donors' levels were 0.15 eV from measured ones on average, but the seven deeper than 0.1 eV were 0.4 off and the worst 1.4; formation energies were 0.5 eV off for Schottky and Frenkel pairs, nearly all in halides, and a like calculation of neutral oxygen vacancies was 0.8 eV off. All those tests but the oxygen vacancies' had VASP's energies for the supercells, and not our DFT code's. The cells weren't relaxed again in our DFT code, which would usually change the energies only slightly. A capture's relaxation and emission peak are more sensitive to that."}, "notes": ["Charges from +1 to −3 were calculated, in a supercell of 72 atoms whose images lie 9.9 Å apart. There, at one mean-value k-point, away from Γ, VASP relaxed 16 defect structures with PBEsol, and then, with r²SCAN, the best at each charge that the defect held. A relaxation stops, often at its first step in the second functional, once it is predicted to gain under 4 meV more in the first or 8 meV in the second, and that gain is counted. One that runs out of steps may have up to 50 meV left. The size correction (after Kumagai and Oba) uses a static permittivity of 17 to over 200 by axis.", "Where Mo has a partly filled d or f shell, its levels are less sure, since r²SCAN misplaces such a shell.", "The remaining notes are on the crystal's structure and ground state.", "A measured crystal that otherwise matches it is reported with a distortion to a lower symmetry, which the calculated one lacks.", "In a wide-gap oxide of Ti, V, Nb, Ta, Mo or W, the gap in r²SCAN is typically 0 to 15% below the measured edge of absorption, by our tests."], "structure": {"cell": {"a": 6.13, "b": 10.47, "c": 3.897}, "sites": [["Ba", "2a", 0, 0, 0], ["Nb", "4h", 0.0447, 0.3483, 0.5], ["O", "4g", 0.0925, 0.3483, 0], ["O", "4h", 0.1136, 0.8048, 0.5], ["O", "4h", 0.1955, 0.5397, 0.5]], "relaxed_in": "r²SCAN", "starting_structure": "a measured one from the Crystallography Open Database"}, "values": {"host_band_gap_eV": 4.08, "stable_charges": [1, 0, -1], "transition_levels": [{"charges": "+1/0", "above_valence_band_eV": 3.14, "below_conduction_band_eV": 0.94}, {"charges": "0/-1", "above_valence_band_eV": 3.25, "below_conduction_band_eV": 0.83}], "formation_energy_with_fermi_level_at_valence_band_top_eV": {"+1": -2.38, "0": 0.77, "-1": 4.01, "-3": 12.41}, "formation_energy_with_fermi_level_in_mid_gap_eV": -0.34, "growth_for_these_energies": {"favours_the_defect": "most", "chemical_potentials_from_elements_at_0_K_eV": {"Mo": -0.12, "Nb": -2.72}, "in_equilibrium_with": ["solid MoO₂ from the Materials Project", "solid BaMoO₄ from the Materials Project"]}, "unpaired_electrons": {"+1": 0, "0": 1, "-1": 2}, "capture_of_a_carrier": {"charge_before": 0, "captures": "hole", "zero_phonon_line_eV": 3.14, "relaxation_energy_eV": 0.88, "mean_phonon_energy_meV": 80, "huang_rhys_factor": 10.9, "classical_barrier_to_nonradiative_capture_eV": 1.46, "emission_peak_if_radiative_eV": 2.26, "emission_width_at_300_K_eV": 0.65}}, "ground_state": {"method": "r²SCAN", "program": "our DFT code", "energy_above_hull_meV_per_atom": 0, "magnetic_order": "none"}, "notes_on_the_results": {"notes": ["Aligned by the mean electrostatic potential, HSE06's valence-band top lies 0.71 eV below r²SCAN's, and its conduction-band bottom 0.34 eV above r²SCAN's, whose gap is 3.04 eV with the supercell's settings. Unless it is said below, a deep level stays put while those edges move, so its depth changes by that edge's shift.", "The formation energies and levels are from single points in our DFT code with r²SCAN, at the same k-point, on the structures that VASP relaxed: the perfect cell's and the defect's at charges of +1, 0, −1 and −3. The elements' energies are our DFT code's too, as the chemical potentials are. The structures, the spins, the orbitals that decide which states count and the relaxation that follows a capture are VASP's. So are r²SCAN's own gap and band edges above, and the energy by which the perfect crystal traps a carrier, which therefore compares only roughly with the energies here. Any other structure's energy is VASP's, plus the two codes' difference at the nearest of those charges.", "At a charge of +1, it has 6 O at 1.79 to 2.17 Å, where Nb had 6 O at 1.87 to 2.21 Å. At a charge of 0, with one unpaired electron and 64% of the atoms' spin on one Mo, it has 6 O at 1.78 to 2.18 Å, where Nb had 6 O at 1.87 to 2.21 Å. At a charge of −1, with two unpaired electrons and 65% of the atoms' spin on one Mo, it has 6 O at 1.89 to 2.13 Å, where Nb had 6 O at 1.87 to 2.21 Å.", "At a charge of 0 the defect can capture a hole from the valence-band top, which frees 3.14 eV. The atoms then move, by 2.3 amu^½ Å in mass-weighted distance, and give 0.88 eV to phonons, so the emission peaks at 2.26 eV. Of that relaxation, 0.36 eV is the correction for the cell's size, mostly for the ions' polarisation beyond it. The motion and its forces are only those within the cell. By the forces that set off that motion, the phonons' mean energy is 80 meV, and so the Huang–Rhys factor is 11. That makes the band 0.63 eV wide at half its height in the cold, and 0.65 eV at 300 K. The two states' parabolas cross 1.5 eV up, which is the classical barrier to capture without light. Any error in HSE06's gap passes into these energies. Stiff modes rule the phonons' mean energy, so the Huang–Rhys factor is a lower bound. The hole is taken from its band's edge, though by this method it first traps itself in this crystal, by 0.45 eV, which would lower the zero-phonon line by as much. In our tests in GaN, this method's emission peaks were 0.15 to 0.9 eV too low.", "These further numbers aren't settled. A state at a charge of −2 isn't counted, since some of the charge is in a band. If it is counted, then by r²SCAN's own states, at +1, 0, −1, −2 and −3, (−1/−2) lies 0.04 eV below the conduction-band bottom. A carrier in a wide orbital is counted from its band edge there, and moves with it from r²SCAN to HSE06. The energy of so spread an electron depends on the cell. At its one k-point, the perfect crystal's lowest empty level lies 0.16 eV above the conduction-band bottom.", "O₂ is taken as no richer than at 1000 K and 1 bar, and all else is at 0 K. With the Fermi level less than 2.38 eV above the valence-band top, or less than 0.07 eV below the conduction-band bottom, its energy is below zero, so it would form until it had pushed the Fermi level back.", "At a charge of −3, where it isn't stable, the last carriers may be the band's own, which only so small a cell holds near the defect. The charge 0 is stable by only 0.05 eV, which is within this method's error, so it may not be stable at all. Each charge's spin was chosen in PBEsol, at a k-point that splits degenerate levels, so a higher one may be the true one. Only the nearest neighbours are listed, so longer bonds may be left out. In such a compound of Nb, HSE06's gap may be too wide as well as too narrow, and the levels' depths err with it. The edges' error also passes into the formation energies of charged states, and of those with a shallow or localised carrier.", "The remaining notes are on the crystal's structure and ground state.", "The crystal's relaxation began in space group P2_1/c with 18 atoms in the primitive cell, and ended within 0.03 Å of the higher symmetry of space group Pbam."]}, "run_times": {"this_property": ["Our DFT code, r²SCAN single point, 6 runs: from 12 s (18 atoms, 36 k-points) to 33 s (72 atoms, 1 k-point, spin-polarised, charged cell) on 4 vCPUs, summing to 2.4 min.", "Our DFT code, r²SCAN single point (18 atoms, 150 k-points): 9 s on 16 vCPUs (AMD EPYC).", "Our DFT code, HSE06 single point with band energies (18 atoms, 30 k-points, bands at 3 k-points): 81 s on 16 vCPUs (Intel Xeon).", "Our DFT code, r²SCAN single point with band energies (18 atoms, 84 k-points, bands at 4 k-points): 15 s on 4 vCPUs (AMD EPYC).", "Our DFT code, r²SCAN DFPT Γ-point phonons, permittivity and Born charges with their ground state (18 atoms, 36 k-points, 36-point k-mesh for the density and further k-points of its own for the field's response): 37 s on 16 vCPUs (AMD EPYC).", "Our DFT code, r²SCAN DFPT Γ-point phonons with their ground state (18 atoms, 150 k-points): 2.1 min on 16 vCPUs (Intel Xeon).", "pydefect, finite-size charge corrections, 20 runs: 2 to 4 s each on 4 vCPUs, summing to 63 s.", "Its runs, timed or not, include those on the perfect crystal, and any on an element, but not those behind its hull of competing phases."]}}